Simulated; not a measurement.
{"formula": "Zn2P2S6", "space_group": "R-3", "property": "phonon spectrum", "method": {"name": "harmonic phonons by finite displacements in r²SCAN+rVV10", "program": "The DFT code for the forces and phonopy 4.13 for the interpolation, with our own scripts for the force constants and sums", "known_error": "In our tests of r²SCAN on insulators without moments, the highest optical frequency at Γ, without any longitudinal shift, was typically 1.3% from the measured one (91 crystals) and the entropy at 298 K 1.2% (62), with nine in ten within about 6 and 4%, but one soft polar mode was 30% too low."}, "notes": ["The force constants are from frozen waves at 4 distinct wavevectors, on a superlattice that is at least 11 Å across.", "The LO–TO splitting is from Born charges and ε∞ found by perturbation theory with r²SCAN.", "The optical frequencies at Γ are without the shift of the longitudinal modes.", "The sums over the modes are given whether or not the crystal survives to each temperature, and leave out anharmonicity and thermal expansion.", "An instability between the calculated wavevectors could be missed, as could a weak one to a uniform strain.", "The Debye temperature is that of a Debye spectrum with the same mean frequency, and can lie far from the usual one, which rests on the sound waves.", "Wavevectors q are in the reciprocal axes of the conventional cell.", "The remaining notes are on the crystal's structure and ground state.", "The gap in r²SCAN+rVV10 is typically 20 to 30% too narrow, by our tests."], "caution": "Some of these results are doubtful; see the notes after them.", "structure": {"cell": {"a": 5.946, "c": 19.301}, "sites": [["Zn", "6c", 0, 0, 0.167], ["P", "6c", 0, 0, 0.4431], ["S", "18f", 0.0009, 0.3315, 0.5827]], "relaxed_in": "r²SCAN+rVV10", "starting_structure": "a calculated one from the Open Quantum Materials Database"}, "values": {"has_imaginary_modes": false, "highest_frequency_cm-1": 602, "optical_frequencies_at_gamma_cm-1": [58, 88, 88, 112, 112, 132, 132, 135, 177, 177, 194, 208, 226, 226, 256, 256, 257, 279, 279, 304, 385, 450, 563, 563, 563, 563, 564], "highest_longitudinal_frequency_at_gamma_cm-1": 598, "frequencies_at_zone_boundary_cm-1": {"q = (0, 0, 3/2)": [27, 27, 54, 57, 81, 81, 116, 116, 128, 128, 140, 182, 182, 191, 210, 223, 223, 249, 257, 257, 278, 278, 312, 387, 452, 562, 562, 563, 563, 564], "q = (1/2, 0, 1/2)": [55, 62, 75, 86, 96, 104, 123, 137, 142, 143, 152, 179, 183, 193, 221, 229, 232, 241, 245, 260, 264, 277, 285, 380, 446, 565, 568, 577, 582, 602], "q = (0, 1/2, 1)": [58, 61, 75, 86, 100, 105, 119, 136, 139, 141, 152, 179, 184, 198, 219, 226, 232, 241, 242, 260, 265, 277, 285, 380, 446, 565, 570, 573, 584, 598]}, "dispersion_cm-1": {"(ζ, 0, 0)": {"ζ = 0": [0, 0, 0, 58, 88, 88, 112, 132, 132, 135, 153, 177, 189, 194, 208, 226, 226, 256, 257, 267, 279, 279, 304, 385, 450, 563, 563, 563, 564, 598], "ζ = 3/4*": [45, 58, 60, 86, 98, 100, 111, 123, 129, 150, 154, 173, 189, 196, 201, 223, 228, 245, 251, 263, 269, 277, 299, 383, 448, 564, 566, 569, 575, 588], "ζ = 3/2": [58, 61, 75, 86, 100, 105, 119, 136, 139, 141, 152, 179, 184, 198, 219, 226, 232, 241, 242, 260, 265, 277, 285, 380, 446, 565, 570, 573, 584, 598]}, "(ζ, ζ, 0)": {"ζ = 0": [0, 0, 0, 58, 88, 88, 112, 132, 132, 135, 153, 177, 189, 194, 208, 226, 226, 256, 257, 267, 279, 279, 304, 385, 450, 563, 563, 563, 564, 598], "ζ = 1/3*": [64, 65, 68, 93, 95, 97, 137, 138, 141, 148, 154, 156, 177, 206, 208, 229, 231, 238, 257, 259, 272, 273, 283, 379, 446, 565, 570, 573, 593, 595], "ζ = 1/2": [58, 61, 75, 86, 100, 105, 119, 136, 139, 141, 152, 179, 184, 198, 219, 226, 232, 241, 242, 260, 265, 277, 285, 380, 446, 565, 570, 573, 584, 598]}, "(0, 0, ζ)": {"ζ = 0": [0, 0, 0, 58, 88, 88, 112, 112, 132, 132, 139, 177, 177, 194, 208, 226, 226, 256, 256, 257, 279, 279, 314, 385, 453, 563, 563, 563, 563, 564], "ζ = 3/4*": [18, 18, 38, 57, 84, 84, 114, 114, 130, 130, 139, 180, 180, 193, 209, 225, 225, 253, 257, 257, 278, 278, 313, 386, 453, 563, 563, 563, 563, 564], "ζ = 3/2": [27, 27, 54, 57, 81, 81, 116, 116, 128, 128, 140, 182, 182, 191, 210, 223, 223, 249, 257, 257, 278, 278, 312, 387, 452, 562, 562, 563, 563, 564]}}, "density_of_states": {"bin_width_cm-1": 40, "percent_of_modes": [1, 9, 12, 14, 10, 11, 16, 3, 0, 3, 0, 3, 0, 0, 16, 0]}, "mean_frequency_cm-1": 255, "mean_frequency_by_element_cm-1": {"Zn": 104, "P": 414, "S": 253}, "debye_temperature_of_the_mean_frequency_K": 489, "widest_gap_cm-1": 109, "branch_groups": [{"branches": 23, "range_cm-1": [0, 314], "kinetic_energy_percent": {"S": 64, "Zn": 26, "P": 10}}, {"branches": 1, "range_cm-1": [379, 387], "kinetic_energy_percent": {"S": 83, "P": 17}}, {"branches": 1, "range_cm-1": [446, 453], "kinetic_energy_percent": {"S": 75, "P": 24}}, {"branches": 5, "range_cm-1": [562, 602], "kinetic_energy_percent": {"P": 66, "S": 34}}], "zero_point_energy_meV_per_atom": 47.5, "vibrational_free_energy_meV_per_atom": {"50 K": 47, "100 K": 44, "200 K": 29, "298 K": 5, "600 K": -109, "1000 K": -317}, "vibrational_entropy_J_per_K_mol_atoms": {"50 K": 2.9, "100 K": 8.8, "200 K": 19.5, "298 K": 27.5, "600 K": 43.5, "1000 K": 55.9}, "isochoric_heat_capacity_J_per_K_mol_atoms": {"50 K": 5.4, "100 K": 12.0, "200 K": 18.6, "298 K": 21.4, "600 K": 23.9, "1000 K": 24.6}, "isochoric_specific_heat_at_298_K_J_per_g_K": 0.555, "mean_on_site_force_constant_N_per_m": {"Zn": 53, "P": 380, "S": 155}, "rms_displacement_along_one_axis_at_298_K_Å": null, "rms_displacement_along_one_axis_at_0_K_Å": {"Zn": 0.056, "P": 0.046, "S": 0.054}, "rms_displacement_by_axis_at_298_K_Å": null}, "measured": ["Measured on ZnPS3 (monoclinic layered, C2/m): highest zone-centre phonon 580.4 cm⁻¹ (10 K, Raman spectroscopy).", "Measured on ZnPS3 (C2/m): highest zone-centre phonon 577.5 cm⁻¹ (293 K, Raman)."], "ground_state": {"method": "r²SCAN+rVV10", "program": "dft", "energy_above_hull_meV_per_atom": 0, "magnetic_order": "none"}, "notes_on_the_results": {"notes": ["The zone's boundary is listed only where a wave doubles the cell. The softest mode there has 45% of its kinetic energy on S, 40% on Zn and 15% on P, and moves the atoms mostly perpendicular to c. Zn moves furthest.", "In the interpolation, a few waves near zero frequency give 22% of the atoms' mass-weighted mean square displacement when warm. So the displacements at 298 K are unsettled and may be far off, and those at 0 K and the sums at 50 to 200 K are less sure than the rest.", "The displacements at 0 K are rough, since they rest on long waves that slide layers, chains or molecules past one another.", "The dispersion's lines are in the reciprocal axes of the conventional cell, and run from Γ up to the wave that doubles the primitive cell. A point with * is interpolated, which is least sure for the lowest branches, and can make a real mode imaginary. At ζ = 0 the longitudinal modes have their shift for that direction. Here the interpolation may well make the lowest modes too soft."]}, "run_times": {"this_property": ["r²SCAN+rVV10 single point (10 atoms, 128 k-points): 8 s on 4 vCPUs (AMD EPYC).", "r²SCAN+rVV10 single point, 47 runs: from 6 s (10 atoms, 128 k-points) to 13 s (20 atoms, 64 k-points) on 16 vCPUs (AMD EPYC), summing to 7.8 min.", "r²SCAN DFPT permittivity and Born charges with their ground state (10 atoms, 81 k-points, further k-points of its own for the field's response): 11 s on 16 vCPUs (AMD EPYC).", "phonopy, phonon spectrum and thermal properties from given force constants (10 atoms): 5 s on 4 vCPUs (AMD EPYC).", "phonopy, phonon density of states from given force constants (10 atoms): 3 s on 4 vCPUs (AMD EPYC).", "phonopy, phonon dispersion from given force constants (10 atoms): 1 s on 4 vCPUs (AMD EPYC).", "Together these used 2.1 vCPU-hours."]}}